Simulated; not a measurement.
{"formula": "BaSrHfNbO6", "space_group": "F-43m", "property": "electric field gradients and quadrupole couplings", "method": {"name": "r²SCAN", "program": "dft", "known_error": "In our tests on 74 crystals, none a known magnet or with a U, 83 quadrupole couplings lay typically 10% from the measured ones, but small ones can be far off, and in four salts with nearly degenerate d orbitals Fe's Mössbauer splittings were mostly 1.6 to 3 times too large."}, "notes": ["The gradients are for atoms at rest. Vzz is the tensor's principal value of largest size. A coupling is the size of eQVzz/h, for the isotope's tabulated quadrupole moment Q (Stone, IAEA, INDC(NDS)-0833, 2021).", "Spin–orbit coupling is left out, which can move the gradients at and beside Hf. In our tests it moved some heavy elements' by next to nothing, and Bi's in Bi₂Se₃ by over half.", "The gradients are those of the magnetic state, whose order, uneven filling of the orbitals or slight distortion can give a site a gradient or an asymmetry that the structure's symmetry forbids. Where it makes a site's atoms differ, the largest is given. An NQR line leaves out the hyperfine field of that order, which would split it.", "The remaining notes are on the crystal's structure and ground state.", "Without a U, r²SCAN can turn an insulating oxide or halide with moments into a metal.", "r²SCAN can give a metal moments that are too large, or that the real one lacks, and can choose the wrong order."], "caution": "Some of these results are doubtful; see the notes after them.", "structure": {"cell": {"a": 8.217}, "sites": [["Ba", "4a", 0, 0, 0], ["Sr", "4b", 0.5, 0.5, 0.5], ["Hf", "4c", 0.25, 0.25, 0.25], ["Nb", "4d", 0.75, 0.75, 0.75], ["O", "24g", 0.5031, 0.25, 0.25]], "relaxed_in": "r²SCAN", "starting_structure": "a calculated one from the Materials Project"}, "values": {"sites": {"Ba": {"Vzz_1e21_V_per_m2": 0.0}, "Sr": {"Vzz_1e21_V_per_m2": 0.0}, "Hf": {"Vzz_1e21_V_per_m2": -0.04}, "Nb": {"Vzz_1e21_V_per_m2": 0.0}, "O": {"Vzz_1e21_V_per_m2": 0.82, "asymmetry": 0.24, "Vzz_axis": "along ⟨110⟩", "isotope": "17O", "quadrupole_coupling_size_MHz": 0.509, "highest_NQR_line_MHz": 0.151}}}, "ground_state": {"method": "r²SCAN", "program": "dft", "energy_above_hull_meV_per_atom": 54, "magnetic_order": "antiferromagnetic", "kind_of_order_is_decided_in_this_method": false}, "notes_on_the_results": {"notes": ["By Löwdin's projections, O's p orbital along the axis of Vzz holds 1.66 electrons, and the two across it 1.66 each on average. These counts move charge from anions to cations, so they compare only between sites with like neighbours, and to about 0.03 electron. In our tests an imbalance of under 0.2 electron followed the gradient poorly.", "At Hf, a coarser mesh of k-points may change the gradient by up to a quarter, or by 0.04 × 10²¹ V/m² where it is small.", "At Hf the asymmetry comes out as 0.00, and 177Hf's coupling and highest NQR line as 2.96 and 0.634 MHz. Only Vzz is given as a value, and it shows only that the gradient is near zero, since in a metal so small a one may be mostly the k-mesh's noise.", "The remaining notes are on the crystal's structure and ground state.", "The magnetic order is undecided, since the lowest states are too close to rank with confidence."]}, "run_times": {"this_property": ["r²SCAN single point with electric field gradients, 2 runs (20 atoms, spin-polarised): 58 s (392 k-points) and 1.7 min (864 k-points) on 16 vCPUs (AMD EPYC).", "r²SCAN single point (20 atoms, 432 k-points, spin-polarised): 65 s on 16 vCPUs (AMD EPYC).", "Together these used 60 vCPU-minutes."]}}